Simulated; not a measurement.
{"formula": "CaNiCuP2", "space_group": "I-4m2", "property": "Bader charges", "method": {"name": "r²SCAN, with Bader's analysis of the density", "program": "our DFT code", "known_error": "In our tests on over 100 crystals, our DFT code's and VASP's mean charges of an element differed by 0.01 e in the median, and by about 0.3 e at most, in perchlorates, where our DFT code's match a calculation with all the electrons."}, "notes": ["A Bader charge is not an oxidation state: in a salt it's usually smaller, and in an alloy it also counts how the atoms share the space.", "Our own script averages the atoms' charges, and gives any maximum of the density on a bond between two like atoms of a non-metal or metalloid to those atoms.", "Electrons between the atoms, as in an electride, count as an atom's unless the density has a maximum there."], "values": {"mean_charges_e": {"Ca": 1.38, "Ni": 0.0, "Cu": 0.18, "P": -0.79}, "mean_basin_volumes_Å3": {"Ca": 12.2, "Ni": 12.6, "Cu": 12.0, "P": 18.2}}, "structure": {"cell": {"a": 3.927, "c": 9.487}, "sites": [["Ca", "2a", 0, 0, 0], ["Ni", "2c", 0, 0.5, 0.25], ["Cu", "2d", 0, 0.5, 0.75], ["P", "4e", 0, 0, 0.3798]], "relaxed_in": "r²SCAN", "starting_structure": "a calculated one from the Alexandria database"}, "ground_state": {"method": "r²SCAN", "program": "our DFT code", "energy_above_hull_meV_per_atom": 8, "magnetic_order": "none"}, "run_times": {"this_property": ["Our DFT code, r²SCAN single point with Bader charges (5 atoms, 1,200 k-points): 20 s on 4 vCPUs (AMD EPYC)."]}}